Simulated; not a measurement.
{"formula": "K2MnV4O12", "space_group": "P2_1/c", "property": "band gap", "method": {"name": "HSE06, without phonons or spin–orbit coupling", "program": "dft", "known_error": "In our tests on 44 magnetic insulators of 3d metals, HSE06 missed the measured gap, mostly an edge of absorption, by 0.7 eV on average, and was usually too wide."}, "notes": ["The least direct gap is taken within one spin.", "Excitations within a partly filled d shell can absorb light far below this gap.", "Coordinates of k are in the reciprocal axes of the conventional cell.", "The remaining notes are on the crystal's structure and ground state.", "r²SCAN+U can choose the wrong magnetic order, or give one to a crystal that really has none."], "caution": "The crystal's structure or ground state is in some doubt; see the notes after the results.", "structure": {"cell": {"a": 8.234, "b": 9.211, "c": 9.664, "beta": 123.28}, "sites": [["K", "4e", 0.2659, 0.2033, 0.4033], ["Mn", "2a", 0, 0, 0], ["V", "4e", 0.214, 0.7165, 0.8772], ["V", "4e", 0.4635, 0.5569, 0.2588], ["O", "4e", 0.0618, 0.622, 0.7088], ["O", "4e", 0.0792, 0.6783, 0.4132], ["O", "4e", 0.2964, 0.0757, 0.1361], ["O", "4e", 0.3621, 0.5929, 0.0419], ["O", "4e", 0.3702, 0.6793, 0.3429], ["O", "4e", 0.4077, 0.1095, 0.7705]], "relaxed_in": "r²SCAN+U (U = 1.7 eV on Mn and 1 eV on V)", "starting_structure": "a measured one from the Crystallography Open Database"}, "values": {"band_gap_eV": 2.56, "gap_type": "indirect, but nearly direct", "valence_top_at": "zone-boundary point k = (0.5, 0, 0)", "conduction_bottom_at": "Γ", "least_direct_gap_eV": 2.58, "least_direct_gap_at": "Γ", "sizes_of_the_largest_moments_within_atomic_spheres_μB": {"Mn": 4.15}}, "ground_state": {"method": "r²SCAN+U", "program": "dft", "energy_above_hull_meV_per_atom": 0, "band_gap_eV": 1.65, "magnetic_order": "ferromagnetic", "kind_of_order_is_decided_in_this_method": false}, "notes_on_the_results": {"notes": ["Both edges belong to the majority spin.", "The remaining notes are on the crystal's structure and ground state.", "The magnetic order is undecided, since the lowest states are too close to rank with confidence.", "The gap depends on the order: in r²SCAN+U and on the same k-points, another state, with opposed spins and no net moment, has a gap that is 0.07 eV wider."]}, "run_times": {"this_property": ["HSE06 single point with band energies (38 atoms, 20 k-points, bands at 6 k-points, spin-polarised): 70 s on 32 vCPUs (AMD EPYC)."]}}